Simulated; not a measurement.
{"formula": "Sc3CoRh2", "space_group": "P-3m1", "property": "orbital make-up of the electronic states", "method": {"name": "r²SCAN, with Löwdin's projections of the states", "program": "our DFT code", "known_error": "In our tests on 61 crystals, our DFT code and VASP agreed within 0.05 eV on a centre and 1 point on a share nine times in ten, but another choice of orbitals often changes a share by 10 to 60% of itself, and typically moves a centre by 0.1 eV, or by 0.3 for an early metal's d and 0.7 for a metal's p."}, "notes": ["Our DFT code projects the states on free atoms' orbitals, made orthogonal by Löwdin's method, and our own script averages over energy, so counts and shares are approximate.", "A shell's centre is the mean energy of the middle 80% of its filled states, over all its element's atoms, and its marks are the means around their 10% and 90% points. Its count includes its share of the bonds, so a formally empty shell has one too.", "Energies are from the Fermi level, and states are counted down to −12 eV, or −17 for Sc 3d. A shell may have gaps between its marks, so its centre is a mean and needn't be a level. Weight in a distant band can pull a mark far out, and the centre too.", "Densities of states are of both spins, and are converged to about 5%, except beside narrow peaks and in dips. Those at the Fermi level are averaged over about 0.1 eV, so beside a steep edge they take in its tail.", "The rest of the states lies in shells that aren't named, such as most elements' outer s, or in no orbital, as between the atoms. Most metals' empty p shells aren't projected on, so their neighbours' counts and shares take in part of that weight.", "The d shell of Sc is wide enough to take in part of the neighbours' states, so its weight in the filled states and at the Fermi level can be too high.", "The remaining notes are on the crystal's structure and ground state.", "r²SCAN puts the magnetic metals Cr, Fe and Co too low in energy beside many of their compounds, so one that has been made can seem unstable, most of all where that element is among its competing phases.", "r²SCAN can give a metal moments that are too large, or that the real one lacks, and can choose the wrong order."], "caution": "The crystal's structure or ground state is in some doubt; see the notes after the results.", "structure": {"cell": {"a": 4.514, "c": 11.076}, "sites": [["Sc", "2c", 0, 0, 0.2474], ["Sc", "2d", "1/3", "2/3", 0.0825], ["Sc", "2d", "1/3", "2/3", 0.5854], ["Co", "2d", "1/3", "2/3", 0.833], ["Rh", "1a", 0, 0, 0], ["Rh", "1b", 0, 0, 0.5], ["Rh", "2d", "1/3", "2/3", 0.3324]], "relaxed_in": "r²SCAN", "starting_structure": "a calculated one from the Alexandria database"}, "values": {"filled_shells": {"Sc 3d": {"electrons_per_atom": 1.8, "centre_eV": -2.28, "lower_mark_eV": -3.9, "upper_mark_eV": -0.6}, "Co 3d": {"electrons_per_atom": 7.9, "centre_eV": -1.84, "lower_mark_eV": -3.2, "upper_mark_eV": -1.0}, "Rh 4d": {"electrons_per_atom": 8.4, "centre_eV": -2.84, "lower_mark_eV": -3.9, "upper_mark_eV": -1.7}}, "states_at_the_fermi_level_per_eV_per_atom": 0.28, "mean_states_per_eV_per_atom_in_ranges_from_the_fermi_level": {"−1.5 to 0 eV": 0.8, "−0.3 to 0 eV": 0.25, "0 to 0.3 eV": 0.31, "0 to 1.5 eV": 0.64}, "shares_at_the_fermi_level_percent": {"Sc 3d": 38, "Rh 4d": 19, "Co 3d": 8, "the rest": 35}, "states_at_the_fermi_level_per_eV_per_atom_of_its_element": {"Sc 3d": 0.22, "Co 3d": 0.14, "Rh 4d": 0.16}}, "ground_state": {"method": "r²SCAN", "program": "our DFT code", "energy_above_hull_meV_per_atom": 7, "magnetic_order": "antiferromagnetic"}, "notes_on_the_results": {"notes": ["Within 1.5 eV of the Fermi level the density of states, per eV and atom and averaged over about 0.1 eV, is highest (1.89) at −1.20 eV. It stays above half of that from −1.38 to −0.98 eV. Within 1.5 eV of the Fermi level it is lowest (0.23) at −0.15 eV.", "The remaining notes are on the crystal's structure and ground state.", "Another structure of this formula, one from Alexandria in space group P4/mmm, lies 7 meV per atom below the crystal."]}, "run_times": {"this_property": ["Our DFT code, r²SCAN single point with density of states (24 atoms, 160 k-points, 810-point k-mesh for the density of states, spin-polarised): 5.8 min on 16 vCPUs (AMD EPYC)."]}}